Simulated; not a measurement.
{"formula": "C21H13ClO", "space_group": "P-1", "property": "Bader charges", "method": {"name": "r²SCAN+rVV10, with Bader's analysis of the density", "program": "our DFT code", "known_error": "In our tests on over 100 crystals, our DFT code's and VASP's mean charges of an element differed by 0.01 e in the median, and by about 0.3 e at most, in perchlorates, where our DFT code's match a calculation with all the electrons."}, "notes": ["Sites are numbered by element in the order of the structure's list, and are given only where an element's atoms differ by 0.05 e or more.", "A Bader charge is not an oxidation state: in a salt it's usually smaller, and in an alloy it also counts how the atoms share the space.", "Our own script averages the atoms' charges, and gives any maximum of the density on a bond between two like atoms of a non-metal or metalloid to those atoms.", "The remaining notes are on the crystal's structure and ground state.", "In a crystal of molecules, the gap in r²SCAN+rVV10 was typically 35 to 45% narrower than by G₀W₀ in our tests."], "structure": {"cell": {"a": 7.567, "b": 8.135, "c": 12.612, "alpha": 81.06, "beta": 81.79, "gamma": 69.58}, "sites": [["C", "2i", 0.0514, 0.2266, 0.4604], ["C", "2i", 0.096, 0.7031, 0.3216], ["C", "2i", 0.0913, 0.1646, 0.6573], ["C", "2i", 0.1143, 0.1903, 0.3539], ["C", "2i", 0.1172, 0.6182, 0.5205], ["C", "2i", 0.1453, 0.1144, 0.5468], ["C", "2i", 0.1885, 0.6864, 0.2172], ["C", "2i", 0.1952, 0.5972, 0.4078], ["C", "2i", 0.1957, 0.3207, 0.8484], ["C", "2i", 0.2082, 0.3686, 0.9472], ["C", "2i", 0.2168, 0.1457, 0.8372], ["C", "2i", 0.2174, 0.0911, 0.7321], ["C", "2i", 0.2433, 0.2435, 0.0374], ["C", "2i", 0.2526, 0.0232, 0.9293], ["C", "2i", 0.2662, 0.0418, 0.332], ["C", "2i", 0.2662, 0.0693, 0.0284], ["C", "2i", 0.2953, 0.9614, 0.5224], ["C", "2i", 0.3692, 0.5672, 0.1993], ["C", "2i", 0.355, 0.9251, 0.4171], ["C", "2i", 0.377, 0.4762, 0.3888], ["C", "2i", 0.4647, 0.4604, 0.2854], ["H", "2i", 0.0392, 0.2818, 0.29], ["H", "2i", 0.1202, 0.7703, 0.1491], ["H", "2i", 0.1723, 0.4162, 0.7771], ["H", "2i", 0.1895, 0.5047, 0.9544], ["H", "2i", 0.2545, 0.2816, 0.1142], ["H", "2i", 0.2951, -0.0319, 0.0965], ["H", "2i", 0.3159, 0.0133, 0.2498], ["H", "2i", 0.344, -0.017, 0.7105], ["H", "2i", 0.3673, 0.8686, 0.5865], ["H", "2i", 0.4376, 0.5607, 0.1177], ["H", "2i", 0.4481, 0.4002, 0.4581], ["H", "2i", 0.392, 0.6296, 0.7284], ["H", "2i", 0.4722, 0.806, 0.4005], ["O", "2i", 0.196, 0.5153, 0.5955], ["Cl", "2i", 0.2764, 0.805, 0.9203]], "relaxed_in": "r²SCAN+rVV10", "starting_structure": "a measured one from the Crystallography Open Database"}, "values": {"mean_charges_e": {"C": 0.03, "H": 0.06, "O": -1.19, "Cl": -0.27}, "charges_of_unlike_sites_e": {"C1": -0.03, "C2": -0.01, "C3": 0.02, "C4": -0.03, "C5": 0.98, "C6": -0.01, "C7": -0.04, "C8": -0.04, "C9": -0.03, "C10": -0.03, "C11": 0.02, "C12": -0.03, "C13": -0.03, "C14": 0.03, "C15": -0.03, "C16": 0.01, "C17": -0.02, "C18": -0.04, "C19": -0.04, "C20": -0.02, "C21": -0.02, "H1": 0.07, "H2": 0.06, "H3": 0.11, "H4": 0.05, "H5": 0.06, "H6": 0.07, "H7": 0.04, "H8": 0.06, "H9": 0.05, "H10": 0.05, "H11": 0.08, "H12": 0.06, "H13": 0.08}, "mean_basin_volumes_Å3": {"C": 10.6, "H": 6.5, "O": 17.2, "Cl": 30.3}}, "ground_state": {"method": "r²SCAN+rVV10", "program": "our DFT code", "energy_above_hull_meV_per_atom": 206, "magnetic_order": "none"}, "notes_on_the_results": {"notes": ["The remaining notes are on the crystal's structure and ground state.", "Its volume ends 7% smaller than in the measured structure from which it began. The calculation leaves out thermal and zero-point expansion."]}, "run_times": {"this_property": ["Our DFT code, r²SCAN+rVV10 single point with Bader charges (72 atoms, 60 k-points): 59 s on 16 vCPUs (Intel Xeon)."]}}